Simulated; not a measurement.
{"formula": "InGeSe3", "space_group": "P-31m", "property": "phonon spectrum", "method": {"name": "harmonic phonons by finite displacements in r²SCAN+rVV10", "program": "The DFT code for the forces and phonopy 4.13 for the interpolation, with our own scripts for the force constants and sums", "known_error": "In our tests of r²SCAN on insulators without moments, the highest optical frequency at Γ, without any longitudinal shift, was typically 1.3% from the measured one (91 crystals) and the entropy at 298 K 1.2% (62), with nine in ten within about 6 and 4%, but one soft polar mode was 30% too low."}, "notes": ["The force constants are from frozen waves at 4 distinct wavevectors, on a superlattice that is at least 13 Å across.", "The LO–TO splitting is from Born charges and ε∞ found by perturbation theory with r²SCAN.", "The sums over the modes are given whether or not the crystal survives to each temperature, and leave out anharmonicity and thermal expansion.", "An instability between the calculated wavevectors could be missed, as could a weak one to a uniform strain.", "The Debye temperature is that of a Debye spectrum with the same mean frequency, and can lie far from the usual one, which rests on the sound waves.", "The dispersion's lines are in the reciprocal axes of the conventional cell, and run from Γ up to the wave that doubles the primitive cell. A point with * is interpolated, which is least sure for the lowest branches, and can make a real mode imaginary. At ζ = 0 the longitudinal modes have their shift for that direction."], "caution": "The crystal's structure or ground state is in some doubt; see the notes after the results.", "values": {"has_imaginary_modes": false, "highest_frequency_cm-1": 326, "optical_frequencies_at_gamma_cm-1": [48, 76, 76, 76, 94, 94, 105, 105, 124, 124, 133, 133, 135, 144, 144, 147, 154, 157, 157, 191, 194, 229, 277, 277, 283, 283, 324], "frequencies_at_zone_boundary_cm-1": {"A": [19, 19, 38, 50, 72, 72, 82, 97, 97, 103, 103, 119, 119, 129, 129, 133, 144, 144, 150, 150, 162, 162, 192, 197, 236, 277, 277, 284, 284, 323], "M": [41, 43, 62, 67, 67, 69, 91, 94, 100, 102, 113, 117, 121, 122, 122, 140, 145, 146, 150, 155, 165, 168, 173, 193, 220, 280, 281, 292, 298, 326], "L": [43, 47, 64, 66, 66, 72, 86, 89, 102, 106, 111, 119, 120, 123, 126, 139, 140, 145, 151, 157, 161, 168, 172, 193, 220, 280, 281, 291, 296, 326]}, "dispersion_cm-1": {"(ζ, 0, 0)": {"ζ = 0": [0, 0, 0, 48, 76, 76, 76, 94, 98, 105, 105, 124, 133, 133, 134, 135, 144, 147, 154, 157, 157, 167, 191, 194, 229, 277, 277, 283, 297, 324], "ζ = 1/4*": [17, 37, 50, 57, 71, 79, 81, 94, 95, 108, 109, 115, 123, 124, 127, 139, 142, 148, 152, 156, 167, 167, 183, 194, 223, 279, 279, 288, 298, 325], "ζ = 1/2": [41, 43, 62, 67, 67, 69, 91, 94, 100, 102, 113, 117, 121, 122, 122, 140, 145, 146, 150, 155, 165, 168, 173, 193, 220, 280, 281, 292, 298, 326]}, "(ζ, ζ, 0)": {"ζ = 0": [0, 0, 0, 48, 76, 76, 76, 94, 98, 105, 105, 124, 133, 133, 134, 135, 144, 147, 154, 157, 157, 167, 191, 194, 229, 277, 277, 283, 297, 324], "ζ = 1/3*": [46, 46, 60, 61, 66, 66, 93, 93, 106, 109, 112, 112, 122, 122, 132, 140, 140, 142, 149, 149, 168, 168, 174, 193, 219, 280, 280, 296, 296, 326], "ζ = 1/2": [41, 43, 62, 67, 67, 69, 91, 94, 100, 102, 113, 117, 121, 122, 122, 140, 145, 146, 150, 155, 165, 168, 173, 193, 220, 280, 281, 292, 298, 326]}, "(0, 0, ζ)": {"ζ = 0": [0, 0, 0, 48, 76, 76, 77, 94, 94, 105, 105, 124, 124, 133, 133, 135, 144, 144, 147, 154, 157, 157, 194, 196, 234, 277, 277, 283, 283, 324], "ζ = 1/4*": [13, 13, 27, 49, 74, 74, 79, 95, 95, 104, 104, 122, 122, 131, 131, 133, 144, 144, 148, 152, 160, 160, 193, 197, 235, 277, 277, 284, 284, 324], "ζ = 1/2": [19, 19, 38, 50, 72, 72, 82, 97, 97, 103, 103, 119, 119, 129, 129, 133, 144, 144, 150, 150, 162, 162, 192, 197, 236, 277, 277, 284, 284, 323]}}, "density_of_states": {"bin_width_cm-1": 20, "percent_of_modes": [0, 3, 7, 10, 7, 13, 13, 14, 8, 5, 1, 3, 0, 4, 9, 0, 3]}, "mean_frequency_cm-1": 148, "mean_frequency_by_element_cm-1": {"In": 106, "Ge": 209, "Se": 142}, "debye_temperature_of_the_mean_frequency_K": 284, "widest_gap_cm-1": 41, "branch_groups": [{"branches": 24, "range_cm-1": [0, 197], "kinetic_energy_percent": {"Se": 65, "In": 25, "Ge": 10}}, {"branches": 1, "range_cm-1": [219, 236], "kinetic_energy_percent": {"Se": 72, "Ge": 24}}, {"branches": 4, "range_cm-1": [277, 298], "kinetic_energy_percent": {"Ge": 59, "Se": 40}}, {"branches": 1, "range_cm-1": [323, 326], "kinetic_energy_percent": {"Ge": 91}}], "zero_point_energy_meV_per_atom": 27.5, "vibrational_free_energy_meV_per_atom": {"50 K": 27, "100 K": 21, "200 K": -2, "298 K": -36, "600 K": -183, "1000 K": -439}, "vibrational_entropy_J_per_K_mol_atoms": {"50 K": 5.4, "100 K": 14.7, "200 K": 28.6, "298 K": 37.8, "600 K": 54.8, "1000 K": 67.4}, "isochoric_heat_capacity_J_per_K_mol_atoms": {"50 K": 9.3, "100 K": 17.2, "200 K": 22.3, "298 K": 23.7, "600 K": 24.6, "1000 K": 24.8}, "isochoric_specific_heat_at_298_K_J_per_g_K": 0.279, "mean_on_site_force_constant_N_per_m": {"In": 93, "Ge": 232, "Se": 112}, "rms_displacement_along_one_axis_at_298_K_Å": {"In": 0.122, "Ge": 0.105, "Se": 0.112}, "rms_displacement_along_one_axis_at_0_K_Å": {"In": 0.043, "Ge": 0.042, "Se": 0.044}, "rms_displacement_by_axis_at_298_K_Å": {"In": {"c": 0.154, "perpendicular to c": 0.103}, "Ge": {"c": 0.126, "perpendicular to c": 0.092}, "Se": {"c": 0.129, "perpendicular to c": 0.102}}}, "structure": {"cell": {"a": 6.6, "c": 6.79}, "sites": [["In", "2c", "1/3", "2/3", 0], ["Ge", "2e", 0, 0, 0.174], ["Se", "6k", 0.3459, 0, 0.2621]], "relaxed_in": "r²SCAN+rVV10", "starting_structure": "a calculated one, made by putting other elements into a structure from the Materials Project or the Crystallography Open Database and relaxing it with the learned potential PET-OMat"}, "ground_state": {"method": "r²SCAN+rVV10", "program": "dft", "energy_above_hull_meV_per_atom": 0, "magnetic_order": "none"}, "notes_on_the_results": {"notes": ["The optical frequencies at Γ are without the shift of the longitudinal modes, which takes none above the highest.", "The zone's boundary is listed only where a wave doubles the cell. The softest mode there has 53% of its kinetic energy on Se, 30% on In and 16% on Ge, and moves the atoms mostly perpendicular to c.", "The remaining notes are on the crystal's structure and ground state.", "At its size, the gap in r²SCAN+rVV10 is typically 20 to 40% too narrow, by our tests, and can be under half the real one."]}, "run_times": {"this_property": ["r²SCAN+rVV10 single point (10 atoms, 192 k-points): 19 s on 4 vCPUs (AMD EPYC).", "r²SCAN+rVV10 single point, 30 runs: from 17 s (10 atoms, 192 k-points) to 58 s (20 atoms, 96 k-points) on 16 vCPUs (AMD EPYC), summing to 19 min.", "r²SCAN DFPT permittivity and Born charges with their ground state (10 atoms, 5×5×5 k-mesh, further k-points of its own for the field's response): 5 s on one H100 GPU.", "phonopy, phonon spectrum and thermal properties from given force constants (10 atoms): 3 s on 4 vCPUs (AMD EPYC).", "phonopy, phonon density of states from given force constants (10 atoms): 3 s on 4 vCPUs (AMD EPYC).", "phonopy, phonon dispersion from given force constants (10 atoms): 2 s on 4 vCPUs (AMD EPYC).", "Together these used 5.2 vCPU-hours and 5 s of an H100."]}}